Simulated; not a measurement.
{"formula": "SrAl2", "space_group": "Fd-3m", "property": "Bader charges", "method": {"name": "r²SCAN, with Bader's analysis of the density", "program": "our DFT code", "known_error": "In our tests on over 100 crystals, our DFT code's and VASP's mean charges of an element differed by 0.01 e in the median, and by about 0.3 e at most, in perchlorates, where our DFT code's match a calculation with all the electrons."}, "notes": ["A Bader charge is not an oxidation state: in a salt it's usually smaller, and in an alloy it also counts how the atoms share the space.", "Our own script averages the atoms' charges, and gives any maximum of the density on a bond between two like atoms of a non-metal or metalloid to those atoms.", "Electrons between the atoms, as in an electride, count as an atom's unless the density has a maximum there.", "The remaining notes are on the crystal's structure and ground state.", "A real form can lie above another if it is made at high pressure or temperature. DFT can also misrank two forms, as r²SCAN puts rutile above anatase, and hcp Co above bcc."], "caution": "The crystal's structure or ground state is in some doubt; see the notes after the results.", "structure": {"origin_choice": 2, "cell": {"a": 8.262}, "sites": [["Sr", "8a", 0.125, 0.125, 0.125], ["Al", "16d", 0.5, 0.5, 0.5]], "relaxed_in": "r²SCAN", "starting_structure": "a calculated one from the Materials Project"}, "values": {"mean_charges_e": {"Sr": 1.21, "Al": -0.6}, "mean_basin_volumes_Å3": {"Sr": 19.6, "Al": 25.4}}, "ground_state": {"method": "r²SCAN", "program": "our DFT code", "energy_above_hull_meV_per_atom": 16, "magnetic_order": "none"}, "notes_on_the_results": {"notes": ["The remaining notes are on the crystal's structure and ground state.", "The crystal lies 16 meV per atom above another structure of this formula, one from the Materials Project in space group Imma."]}, "run_times": {"this_property": ["Our DFT code, r²SCAN single point with Bader charges (6 atoms, 9×9×9 k-mesh): 5 s on 4 vCPUs (AMD EPYC)."]}}